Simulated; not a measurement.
{"formula": "RbEuZnSe3", "space_group": "Cmcm", "property": "altermagnetism and spin splitting", "method": {"name": "r²SCAN+rVV10", "program": "dft", "known_error": "Its classing of a given order agreed with a second analysis for all 137 antiferromagnets in our tests, so it is as sure as the calculated order and structure."}, "notes": ["These values belong to the calculated collinear order, which may well not be the real one, and another order would have others.", "The remaining notes are on the crystal's structure and ground state.", "r²SCAN puts Eu's filled 4f levels too high, which narrows the gap of a compound of divalent Eu or closes it, and its volume can be 5% too small."], "caution": "The crystal's structure or ground state is in some doubt; see the notes after the results.", "values": {"is_altermagnet": false, "largest_spin_moment_within_a_sphere_μB": 6.42, "best_other_order_less_best_altermagnet_meV_per_magnetic_atom": -9.7}, "structure": {"cell": {"a": 4.191, "b": 14.824, "c": 11.22}, "sites": [["Rb", "4c", 0, 0.2587, 0.25], ["Eu", "4a", 0, 0, 0], ["Zn", "4c", 0, 0.5403, 0.25], ["Se", "4c", 0, 0.9417, 0.25], ["Se", "8f", 0, 0.3725, 0.5666]], "relaxed_in": "r²SCAN+rVV10", "starting_structure": "a calculated one, made by putting other elements into a structure from the Materials Project or the Crystallography Open Database and relaxing it with the learned potential PET-OMat"}, "ground_state": {"method": "r²SCAN+rVV10", "program": "dft", "energy_above_hull_meV_per_atom": 26, "magnetic_order": "antiferromagnetic", "kind_of_order_is_decided_in_this_method": false}, "notes_on_the_results": {"notes": ["In the calculated order, spins are parallel out to 7.00 Å, and opposed in all of the Eu–Eu pairs at 7.70 Å and in none at 8.38 Å. The real crystal's pattern can be another.", "It isn't an altermagnet, since a translation takes one spin's atoms to the other's, which makes the two spins' bands the same at every k-point. Of the orders that were searched, the best altermagnet lies 9.7 meV per Eu higher. That compares the best order of each sort on the structure and k-points of the search's rougher runs, and so leaves out what each gains by relaxing.", "The remaining notes are on the crystal's structure and ground state.", "The magnetic order is undecided, since the lowest states are too close to rank with confidence.", "r²SCAN+rVV10 can choose the wrong magnetic order in a metal."]}}